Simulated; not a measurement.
{"formula": "Fe2OF3", "space_group": "Amm2", "property": "magnetocrystalline anisotropy and orbital moments", "method": {"name": "r²SCAN with spin–orbit coupling, by second variation with a local stand-in for r²SCAN's exchange–correlation kernel in the spins' response", "program": "dft", "known_error": "On insulators with first-row d³ or high-spin d⁵ ions in our tests, it missed the measured anisotropy by up to 0.35 meV per magnetic atom."}, "notes": ["These values belong to the calculated collinear order, which may well not be the real one, and another order would have others.", "The finest k-mesh has 4,096 points, with 51 empty bands and a smearing of 0.1 eV.", "The remaining notes are on the crystal's structure and ground state.", "In our tests on five chlorides and bromides, the gap in r²SCAN with a U was up to 1.5 eV too narrow. We have tested no fluoride, whose gap may be several eV too narrow.", "r²SCAN+U can choose the wrong magnetic order, or give one to a crystal that really has none."], "caution": "Some of these results are doubtful; see the notes after them.", "values": {"anisotropy_constant_MJ_per_m3": null}, "structure": {"cell": {"a": 3.099, "b": 6.841, "c": 6.569}, "sites": [["Fe", "2a", 0, 0, 0], ["Fe", "2b", 0.5, 0, 0.4593], ["O", "2a", 0, 0, 0.2927], ["F", "2a", 0, 0, 0.6868], ["F", "4e", 0.5, 0.2115, 0.9887]], "relaxed_in": "r²SCAN+U (U = 2.5 eV on Fe)", "starting_structure": "a calculated one from the Open Quantum Materials Database"}, "ground_state": {"method": "r²SCAN+U", "program": "dft", "energy_above_hull_meV_per_atom": 29, "magnetic_order": "ferrimagnetic"}, "notes_on_the_results": {"notes": ["None of the figures below is given as a value, since r²SCAN loses the gap that the crystal has in its ground state.", "Spin–orbit coupling is added to the collinear state by second variation. In r²SCAN the spin moments within atomic spheres are Fe1 −3.42, Fe2 3.73, O 0.20, F1 0.03 μB. This calculation leaves out the U, so its moments and gap differ from the ground state's. The net spin moment gives μ₀M = 0.10 T.", "The easiest direction comes out as a. Spins along b cost 0.156 meV per magnetic atom more, and along c, the hardest, 0.217. The barrier between the first two is K = 0.72 MJ/m³, to within about 0.16 from the k-points and their smearing.", "Orbital moments within atomic spheres, in second variation, with the spins along a and then along b, and positive where parallel to the atom's spin: Fe1 0.030 and 0.030; Fe2 0.077 and 0.062 μB.", "In the calculated order, spins are parallel out to 3.10 Å, and opposed in all of the Fe1–Fe2 pairs at 3.39 Å and in all at 3.76 Å. An element's sites are numbered as they come in the structure. The real crystal's pattern can be another.", "The remaining notes are on the crystal's structure and ground state.", "The crystal's relaxation began in space group Pm with 6 atoms in the primitive cell, and ended within 0.03 Å of the higher symmetry of space group Amm2.", "In rougher runs, whose k-points may differ, another magnetic order lies only 2.7 meV per Fe above the one that is given, and has a gap in r²SCAN+U that is about 0.5 eV wider."]}, "run_times": {"this_property": ["r²SCAN single point with force-theorem magnetic anisotropy (6 atoms, 216 k-points, spin-polarised): 84 s on 4 vCPUs (Intel Xeon).", "r²SCAN single point with force-theorem magnetic anisotropy, 2 runs (6 atoms, 512 k-points, spin-polarised): 65 s and 1.7 min (4,096-point k-mesh for the non-self-consistent bands) on 16 vCPUs.", "pymatgen, Ewald sums of magnetic dipoles: 1 s on 4 vCPUs (AMD EPYC).", "Together these used 50 vCPU-minutes."]}}